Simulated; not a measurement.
{"formula": "LiYCdCl6", "space_group": "P-31c", "property": "spin–orbit splittings at the band edges", "method": {"name": "r²SCAN with spin–orbit coupling", "program": "dft", "known_error": "In our tests on 11 semiconductors with no atom heavier than tellurium, r²SCAN's split-off energies were typically 5% under the measured ones (in Carrier and Wei, arXiv:cond-mat/0403409), while its gaps are usually too narrow, and its spin splittings have had only one test against measurement (Sakano et al., arXiv:1205.3005)."}, "notes": ["The bands, and so the gap, were made self-consistent with spin–orbit coupling, with no atom moved.", "The crystal has an inversion, which with time reversal keeps every level twofold, so no band's spins are split.", "The remaining notes are on the crystal's structure and ground state.", "The gap of a halide in r²SCAN+rVV10 is typically 25 to 35% too narrow, by our tests."], "values": {"r²SCAN_gap_without_the_coupling_eV": 4.89, "r²SCAN_gap_with_the_coupling_eV": 4.88, "valence_top_at": "Γ", "conduction_bottom_at": "Γ", "valence_spin_splitting_meV": 0, "valence_spin_splitting_coefficient_α_eV_Å": 0, "conduction_spin_splitting_meV": 0, "conduction_spin_splitting_coefficient_α_eV_Å": 0}, "structure": {"cell": {"a": 6.561, "c": 11.666}, "sites": [["Li", "2b", 0, 0, 0], ["Y", "2c", "1/3", "2/3", 0.25], ["Cd", "2d", "2/3", "1/3", 0.25], ["Cl", "12i", -0.001, 0.3343, 0.1233]], "relaxed_in": "r²SCAN+rVV10", "starting_structure": "a calculated one from the Alexandria database"}, "ground_state": {"method": "r²SCAN+rVV10", "program": "dft", "energy_above_hull_meV_per_atom": 28, "magnetic_order": "none"}, "notes_on_the_results": {"notes": ["Without the coupling, neither edge is a threefold level that lies clear of the other bands, so no split-off energy is given."]}, "run_times": {"this_property": ["r²SCAN single point, 2 runs (18 atoms): 15 s (32 k-points) and 31 s (144 k-points) on 4 vCPUs (Intel Xeon).", "r²SCAN single point with band energies (18 atoms, 32 k-points, bands at 30 k-points): 13 s on 16 vCPUs (Intel Xeon).", "r²SCAN single point with band energies (18 atoms, 32 k-points, bands at 11 k-points): 20 s on 4 vCPUs (Intel Xeon).", "r²SCAN+SOC single point with band energies (18 atoms, 32 k-points, with a search for the band edges over many further k-points): 12 s on 16 vCPUs (Intel Xeon).", "Together these used 11 vCPU-minutes."]}}